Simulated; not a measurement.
{"formula": "MnPtAu6", "space_group": "C2/m", "property": "plasma frequency and Fermi velocity", "method": {"name": "r²SCAN", "program": "The DFT code and BoltzTraP2 26.3.1", "known_error": "In our tests on 28 metals, its plasma frequencies missed the measured ones by 13% in the median and were mostly too high, most of all in the magnets Fe and FeSn, at 1.7 and 2.6 times the measured."}, "notes": ["BoltzTraP2 interpolated the bands from 3328 irreducible k-points. The sums over the Fermi surface are at 300 K, without spin–orbit coupling. The plasma frequency is Drude's, unscreened. All electrons are taken to have one mean free path λ, which isn't calculated. Correlations that make electrons heavier are left out.", "These are the figures of the magnetic order that is given, and can change much with that order.", "The remaining notes are on the crystal's structure and ground state.", "r²SCAN can give a metal moments that are too large, or that the real one lacks, and can choose the wrong order."], "values": {"plasma_frequency_eV": 6.13, "rms_fermi_velocity_1e5_m_per_s": 8.68, "resistivity_times_mean_free_path_1e-16_ohm_m2": 12.1, "lowest_plasma_frequency_eV": 5.9, "highest_plasma_frequency_eV": 6.53, "resistivity_times_mean_free_path_along_best_axis_1e-16_ohm_m2": 11.0, "resistivity_times_mean_free_path_along_worst_axis_1e-16_ohm_m2": 12.9, "spin_polarisation_of_current_percent": 29}, "structure": {"cell": {"a": 9.087, "b": 4.081, "c": 8.197, "beta": 117.06}, "sites": [["Mn", "2a", 0, 0, 0], ["Pt", "2c", 0, 0, 0.5], ["Au", "4i", 0.2479, 0, 0.3732], ["Au", "4i", 0.2511, 0, 0.8751], ["Au", "4i", 0.4991, 0, 0.2466]], "relaxed_in": "r²SCAN", "starting_structure": "a calculated one from the Alexandria database"}, "ground_state": {"method": "r²SCAN", "program": "dft", "energy_above_hull_meV_per_atom": 86, "magnetic_order": "ferromagnetic"}, "notes_on_the_results": {"notes": ["The plasma frequency is 6.53 eV at 13° from the normal to the bc plane, 5.94 along b and 5.90 at 13° from c, with a root mean square of 6.13.", "The resistivity times λ is 11.0 × 10⁻¹⁶ Ω m² at 11° from a, 12.7 along b and 12.9 at 11° from the normal to the ab plane, with a harmonic mean of 12.1.", "The mean plasma frequency is 4.93 eV for the majority spin and 3.65 eV for the minority spin, which add in squares. In these sums the two spins have 0.13 and 0.19 states per eV and atom, with root-mean-square velocities of 10.8 and 6.75 × 10⁵ m/s. With one relaxation time, the current's spin polarisation is 29%, in favour of the majority spin."]}, "run_times": {"this_property": ["r²SCAN single point with band energies, 15 runs (8 atoms, 768 k-points, spin-polarised): from 21 s (bands at 476 k-points) to 1.7 min (bands at 466 k-points) on 16 vCPUs, summing to 14 min.", "BoltzTraP2, band interpolation and Boltzmann transport, 3 runs (8 atoms): from 17 s (10 bands, 148 irreducible k-points) to 27 s (11 bands, 1,130 irreducible k-points) on 4 vCPUs (AMD EPYC), summing to 68 s.", "BoltzTraP2, band interpolation and Boltzmann transport (8 atoms, 10 bands, 3,328 irreducible k-points): 55 s on 32 vCPUs (AMD EPYC).", "Together these used 4.2 vCPU-hours."]}}